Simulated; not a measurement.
{"formula": "Ga3AlAs4", "space_group": "P-43m", "property": "point defect", "of": {"defect": "As on Ga's site"}, "method": {"name": "HSE06 supercell at one k-point, with the atoms relaxed from where r²SCAN left them after a search in PBEsol, and corrected for its size, with r²SCAN's changes of energy in a larger supercell of 96 atoms", "program": "VASP 6.6.1, with our DFT code for the band gap and the permittivities, and pydefect 0.10.1 for the correction", "known_error": "This sort of defect wasn't checked systematically, but donors' levels deeper than 0.1 eV were 0.3 eV from measured ones on average, and anion vacancies' 0.5 eV; those tests had no larger supercell and no relaxation in the hybrid."}, "notes": ["Charges from +2 to 0 were calculated, in a supercell of 48 atoms whose images lie 9.8 Å apart. There, at one mean-value k-point, away from Γ, VASP relaxed seven defect structures with PBEsol, and then, with r²SCAN, the best at each charge that the defect held. A relaxation stops, often at its first step in the second functional, once it is predicted to gain under 4 meV more in the first or 8 meV in the second, and that gain is counted. One that runs out of steps may have up to 50 meV left. The size correction (after Kumagai and Oba) uses a static permittivity of 12.6.", "Only the nearest neighbours are listed, so longer bonds may be left out.", "The remaining notes are on the crystal's structure and ground state.", "The gap in r²SCAN is typically 20 to 30% too narrow, by our tests."], "caution": "Some of these results are doubtful; see the notes after them.", "structure": {"cell": {"a": 5.671}, "sites": [["Ga", "3c", 0, 0.5, 0.5], ["Al", "1a", 0, 0, 0], ["As", "4e", 0.2498, 0.2498, 0.2498]], "relaxed_in": "r²SCAN", "starting_structure": "an ordered model of a disordered alloy, made by putting other elements into a structure from the Materials Project or the Crystallography Open Database and relaxing it with the learned potential PET-OMat"}, "values": {"host_band_gap_eV": 1.66, "stable_charges": [2, 1, 0], "further_charges_may_be_stable": true, "transition_levels": [{"charges": "+2/+1", "above_valence_band_eV": 0.6, "below_conduction_band_eV": 1.06}, {"charges": "+1/0", "above_valence_band_eV": 0.99, "below_conduction_band_eV": 0.67}], "capture_of_a_carrier": {"charge_before": 0, "captures": "hole", "zero_phonon_line_eV": 0.99, "relaxation_energy_eV": 0.13, "mean_phonon_energy_meV": 29, "huang_rhys_factor": 4.4, "classical_barrier_to_nonradiative_capture_eV": 1.48, "emission_peak_if_radiative_eV": 0.87, "emission_width_at_300_K_eV": 0.2}}, "ground_state": {"method": "r²SCAN", "program": "our DFT code", "energy_above_hull_meV_per_atom": 3, "magnetic_order": "none"}, "notes_on_the_results": {"notes": ["VASP then relaxed the perfect cell and three of the defect's structures in HSE06, on the same lattice. The perfect cell's atoms hardly moved. The valence-band top is the perfect cell's highest level, moved by r²SCAN's step from its k-point to the true top, and the gap of 1.7 eV is HSE06's by our DFT code.", "With r²SCAN, VASP also relaxed the states that are stable or nearly so in a larger supercell, of 96 atoms whose images lie 13.9 Å apart, and corrected them likewise. That changed their energies by −0.01 eV at +2, −0.01 eV at +1 and 0.00 eV at 0. HSE06 wasn't run in that cell, and its energies at those charges are given the same changes.", "As the Fermi level rises through the gap, the defect's charge goes from +2 to +1, then 0. (+2/+1) lies 0.60 eV above the valence-band top and 1.06 eV below the conduction-band bottom. (+1/0) lies 0.99 eV above the valence-band top and 0.67 eV below the conduction-band bottom. No negative state was found to be stable in the gap.", "Counting from the valence-band top, the study from r²SCAN's energies, in the same gap, has (+2/+1) at 0.43 eV; (+1/0) at 0.87 eV.", "At a charge of +2, it has 4 As at 2.47 Å, where Ga had 4 As at 2.46 Å. At a charge of +1, with one unpaired electron and 77% of the atoms' spin on five As, it has 4 As at 2.54 Å, where Ga had 4 As at 2.46 Å. At a charge of 0, it has 4 As at 2.58 to 2.61 Å, where Ga had 4 As at 2.46 Å.", "The defect's own relaxation in HSE06 gained 0.01 eV at +2, 0.00 eV at +1 and 0.00 eV at 0.", "At a charge of 0 the defect can capture a hole from the valence-band top, which frees 0.99 eV. The atoms then move, by 1.5 amu^½ Å in mass-weighted distance, and give 0.13 eV to phonons, so the emission peaks at 0.87 eV. Of that relaxation, 0.03 eV is the correction for the cell's size, mostly for the ions' polarisation beyond it. The motion and its forces are only those within the cell. By the forces that set off that motion, the phonons' mean energy is 29 meV, and so the Huang–Rhys factor is 4.4. That makes the band 0.14 eV wide at half its height in the cold, and 0.20 eV at 300 K. The two states' parabolas cross 1.5 eV up, which is the classical barrier to capture without light. Any error in HSE06's gap passes into these energies. Stiff modes rule the phonons' mean energy, so the Huang–Rhys factor is a lower bound. In our one test, HSE06 put the emission of C in GaN 0.6 eV too low.", "No run was made at a negative charge, since the search stops where PBEsol shows no level of the defect's own for more electrons, so such a state isn't ruled out."]}, "run_times": {"this_property": ["Our DFT code, r²SCAN single point (8 atoms, 54 k-points): 5 s on 4 vCPUs (AMD EPYC).", "Our DFT code, HSE06 single point with band energies (8 atoms, 5×5×5 k-mesh, bands at 1 k-point): 34 s on 16 vCPUs (AMD EPYC).", "Our DFT code, r²SCAN single point with band energies (8 atoms, 5×5×5 k-mesh, bands at 4 k-points): 5 s on 4 vCPUs (AMD EPYC).", "Our DFT code, r²SCAN DFPT Γ-point phonons, permittivity and Born charges with their ground state (8 atoms, 128 k-points, 432-point k-mesh for the density and further k-points of its own for the field's response): 35 s on 16 vCPUs (AMD EPYC).", "pydefect, finite-size charge corrections, 11 runs: 1 to 3 s each on 4 vCPUs (AMD EPYC), summing to 22 s.", "Its runs, timed or not, include those on the perfect crystal, and the semilocal search for the defect's structures."]}}